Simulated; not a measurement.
{"formula": "Rb2SrSnO4", "space_group": "I-4", "property": "Mössbauer parameters", "of": {"nucleus": "119Sn"}, "method": {"name": "r²SCAN", "program": "dft", "known_error": "In our tests its isomer shifts missed 27 measured ones by 0.12 mm/s on average, and its splittings were typically a quarter off, and too large for tin(II)."}, "notes": ["The parameters are for atoms at rest. Velocities are for the γ ray of 23.87 keV. The splitting has the sign of eQVzz, for the excited level's tabulated quadrupole moment Q of −132 mb (Stone, IAEA, INDC(NDS)-0833, 2021).", "The isomer shift is against CaSnO₃ or SnO₂, from the density at the nucleus by a straight line that is fitted to the measured shifts of 27 sites. How well it ranks similar crystals hasn't been tested.", "Spin–orbit coupling is left out, which can move the gradients at and beside Sn. In our tests it moved some heavy elements' by next to nothing, and Bi's in Bi₂Se₃ by over half.", "The remaining notes are on the crystal's structure and ground state.", "The gap in r²SCAN is typically 20 to 30% too narrow, by our tests."], "structure": {"cell": {"a": 6.339, "c": 8.61}, "sites": [["Rb", "2a", 0, 0, 0], ["Rb", "2c", 0, 0.5, 0.25], ["Sr", "2b", 0, 0, 0.5], ["Sn", "2d", 0, 0.5, 0.75], ["O", "8g", 0.1595, 0.2869, 0.6325]], "relaxed_in": "r²SCAN", "starting_structure": "a calculated one from the Alexandria database"}, "values": {"sites": {"Sn": {"isomer_shift_mm_per_s": 0.58, "quadrupole_splitting_mm_per_s": -0.6, "Vzz_1e21_V_per_m2": 7.19, "asymmetry": 0, "Vzz_axis": "along c"}}}, "ground_state": {"method": "r²SCAN", "program": "dft", "energy_above_hull_meV_per_atom": 68, "magnetic_order": "none"}, "notes_on_the_results": {"notes": ["By Löwdin's projections, Sn's valence shell holds 0.88 s and 1.58 p electrons, of which the p orbital along the axis of Vzz holds 0.53 electrons, and the two across it 0.53 each on average. These counts move charge from anions to cations, so they compare only between sites with like neighbours, and to about 0.03 electron. In our tests an imbalance of under 0.2 electron followed the gradient poorly. In a few test crystals an s electron was worth about +3.6 mm/s of shift, and a p electron −0.4."]}, "run_times": {"this_property": ["r²SCAN single point with electric field gradients (8 atoms, 6×6×6 k-mesh): 16 s on 4 vCPUs (Intel Xeon).", "r²SCAN single point (8 atoms, 6×6×6 k-mesh): 16 s on 4 vCPUs (Intel Xeon).", "Together these used 2.1 vCPU-minutes."]}}